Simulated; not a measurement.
{"formula": "Ta2NbGa", "space_group": "P4/mmm", "property": "orbital make-up of the electronic states", "method": {"name": "r²SCAN, with Löwdin's projections of the states", "program": "our DFT code", "known_error": "In our tests on 61 crystals, our DFT code and VASP agreed within 0.05 eV on a centre and 1 point on a share nine times in ten, but another choice of orbitals often changes a share by 10 to 60% of itself, and typically moves a centre by 0.1 eV, or by 0.3 for an early metal's d and 0.7 for a metal's p."}, "notes": ["Our DFT code projects the states on free atoms' orbitals, made orthogonal by Löwdin's method, and our own script averages over energy, so counts and shares are approximate.", "A shell's centre is the mean energy of the middle 80% of its filled states, over all its element's atoms, and its marks are the means around their 10% and 90% points. Its count includes its share of the bonds, so a formally empty shell has one too.", "Energies are from the Fermi level, and states are counted down to −17 eV. A shell may have gaps between its marks, so its centre is a mean and needn't be a level. Weight in a distant band can pull a mark far out, and the centre too.", "Densities of states are of both spins, and are converged to about 5%, except beside narrow peaks and in dips. Those at the Fermi level are averaged over about 0.1 eV, so beside a steep edge they take in its tail.", "The rest of the states lies in shells that aren't named, such as most elements' outer s, or in no orbital, as between the atoms. Most metals' empty p shells aren't projected on, so their neighbours' counts and shares take in part of that weight.", "These states are calculated without spin–orbit coupling, which would split Ta 5d."], "values": {"filled_shells": {"Ta 5d": {"electrons_per_atom": 3.9, "centre_eV": -2.1, "lower_mark_eV": -4.7, "upper_mark_eV": -0.6}, "Nb 4d": {"electrons_per_atom": 4.3, "centre_eV": -1.99, "lower_mark_eV": -3.9, "upper_mark_eV": -0.7}, "Ga 4s": {"electrons_per_atom": 1.1, "centre_eV": -7.28, "lower_mark_eV": -9.1, "upper_mark_eV": -3.6}, "Ga 4p": {"electrons_per_atom": 2.4, "centre_eV": -3.02, "lower_mark_eV": -6.3, "upper_mark_eV": -0.7}}, "states_at_the_fermi_level_per_eV_per_atom": 0.49, "mean_states_per_eV_per_atom_in_ranges_from_the_fermi_level": {"−1.5 to 0 eV": 0.95, "−0.3 to 0 eV": 0.5, "0 to 0.3 eV": 0.6, "0 to 1.5 eV": 0.61}, "shares_at_the_fermi_level_percent": {"Ta 5d": 61, "Nb 4d": 20, "Ga 4p": 6, "Ga 4s": 1, "the rest": 12}, "states_at_the_fermi_level_per_eV_per_atom_of_its_element": {"Ta 5d": 0.6, "Nb 4d": 0.38, "Ga 4s": 0.015, "Ga 4p": 0.12}}, "structure": {"cell": {"a": 3.388, "c": 5.975}, "sites": [["Ta", "2g", 0, 0, 0.2566], ["Nb", "1c", 0.5, 0.5, 0], ["Ga", "1d", 0.5, 0.5, 0.5]], "relaxed_in": "r²SCAN", "starting_structure": "a calculated one from the Alexandria database"}, "ground_state": {"method": "r²SCAN", "program": "our DFT code", "energy_above_hull_meV_per_atom": 92, "magnetic_order": "none"}, "notes_on_the_results": {"notes": ["Within 1.5 eV of the Fermi level the density of states, per eV and atom and averaged over about 0.1 eV, is highest (1.44) at the lower end of that range. Within 1.5 eV of the Fermi level it is lowest (0.47) at +0.50 eV."]}, "run_times": {"this_property": ["Our DFT code, r²SCAN single point with density of states (4 atoms, 726 k-points, 3,971-point k-mesh for the density of states): 19 s on 4 vCPUs (AMD EPYC)."]}}